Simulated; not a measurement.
{"reaction": "[LuH3]2 → 2 LuH3", "what": "Splitting the dimer of lutetium trihydride, in the gas", "about": "Each species is calculated as one uncharged molecule in vacuum, in its lowest form found, whatever its form in a real solid, liquid or vapour. Molecules are chosen to fill series, and some have never been made.", "series": ["Splitting the dimer of MH3, in the gas", "Splitting the dimer of LuZ3, in the gas"], "method": {"program": "The DFT code, in Gaussian basis sets, with all electrons and scalar relativity (X2C).", "structures": "Shapes, conformers and spins were searched with the learned potential OrbMol-v2. The lowest few of each spin were then relaxed in PBE0-D3(BJ), which also gave the harmonic vibrations. That used x2c-TZVPPall on C and H, and the energies' basis on other atoms.", "energies": "Single points on those structures, each with a search for lower electronic states, in x2c-TZVPPall (quadruple zeta from K on) with added diffuse functions, and with no counterpoise correction. Open shells are unrestricted, and so is a singlet where that lowers it. Each species has the spin that is lowest in ωB97M-V, which is the main method. ωB97M(2) is a double hybrid.", "CCSD(T)": "On restricted Hartree–Fock orbitals, in x2c-TZVPPall, plus MP2's change on going to x2c-QZVPPall with added diffuse functions. Hf to Hg instead have cc-pwCVTZ-PP and cc-pwCVQZ-PP, with core potentials. The valence is correlated, with any shells just under it, and the rest is frozen. It isn't extrapolated to a complete basis.", "thermal_terms": "An ideal gas at 1 bar, of rigid rotors with PBE0-D3(BJ)'s unscaled harmonic vibrations. The entropy of modes under about 100 cm⁻¹ is damped by Grimme's formula. Only one conformer counts, so entropies and free energies of floppy molecules are rough. All the methods share these terms, and the spin–orbit shift.", "charges_and_bond_orders": "Intrinsic charges and spin populations come from the DFT code's own form of intrinsic atomic orbitals, and bond orders are Wiberg–Mayer indices in similar orbitals.", "spin_orbit_coupling": "Its shift is that of self-consistent two-component PBE0, in a triple-zeta basis with spin–orbit core potentials on heavy atoms. A light degenerate radical has its first-order lowering instead, and a free F, Cl or Br atom has its hydride's shift plus that lowering (an atom's from the DFT code's built-in PBE atom)."}, "check_against_measurements": "This reaction counts as unchecked, as the check had too few cases like it. On 20 measured enthalpies of splitting dimers (halides of Li, Na, K, Al, Ga, In, Sn and Fe, and Al2Me6), ωB97M-V is off by a mean of 5 kJ/mol (3.1%), and passes the marks that were set beforehand.", "check_of_the_search": "Of 139 random reactions that were searched again, with 2.5 times the effort and other random starts, 0 of 263 species and 2 of 32 saddles came out over 4 kJ/mol lower. The largest fall in a barrier was 41 kJ/mol (13%). The reaction enthalpies moved by a mean of 0.1 kJ/mol (0.04%). That leaves out 1 whose repeat hadn't ended.", "products_less_reactants": {"enthalpy_at_298_K_kJ_per_mol": {"ωB97M-V": 245.2, "PBE0-D3(BJ)": 268.2, "r²SCAN-D4": 285.2, "ωB97M(2)": 264.5, "CCSD(T)": 260.8}, "agreement": "The 5 values agree on its sign. They span 40 kJ/mol, or 16% of ωB97M-V's.", "its_parts_kJ_per_mol": {"ωB97M-V electronic energy": 262.9, "spin–orbit shift": -2.1, "PBE0-D3(BJ) zero-point energy": -23.9, "heating to 298 K": 8.4}, "PBE0-D3(BJ)_entropy_at_298_K_J_per_mol_K": 192, "ωB97M-V_Gibbs_energy_at_1_bar_kJ_per_mol": {"298 K": 188, "500 K": 149, "700 K": 110}, "D3(BJ)_dispersion's_part_of_PBE0's_value_kJ_per_mol": 7.1}, "ceilings_on_the_rate": {"method": "A rough ceiling, as no path was searched: the equilibrium constant, times the rate at which the two products would rejoin if every collision of hard spheres 5 Å across did so, and at most kT/h. A barrier to rejoining, a change of spin or the need to line up makes the real rate lower, perhaps by powers of ten. It's the forward rate alone, in the high-pressure limit, so a small molecule at a reactor's pressure can be far slower, and a surface far faster. The rates aren't checked against measurements, and an error of 10 kJ/mol changes one 8-fold at 300 °C. The methods share their entropies, whose error can be tenfold too, and isn't in the spread.", "200 °C": {"log10_of_the_rate_per_s": {"ωB97M-V": -7.7, "PBE0-D3(BJ)": -10.2, "r²SCAN-D4": -12.1, "ωB97M(2)": -9.8, "CCSD(T)": -9.4}, "spread_across_methods_in_powers_of_ten": 4.4, "in_ωB97M-V": {"set_by": "the products' parting", "ΔH_kJ_per_mol": 246, "log10_of_the_prefactor_of_exp(−ΔH/RT)_per_s": 19.5}}, "300 °C": {"log10_of_the_rate_per_s": {"ωB97M-V": -3.0, "PBE0-D3(BJ)": -5.1, "r²SCAN-D4": -6.6, "ωB97M(2)": -4.7, "CCSD(T)": -4.4}, "spread_across_methods_in_powers_of_ten": 3.6, "in_ωB97M-V": {"set_by": "the products' parting", "ΔH_kJ_per_mol": 246, "log10_of_the_prefactor_of_exp(−ΔH/RT)_per_s": 19.4}}, "400 °C": {"log10_of_the_rate_per_s": {"ωB97M-V": 0.3, "PBE0-D3(BJ)": -1.5, "r²SCAN-D4": -2.8, "ωB97M(2)": -1.2, "CCSD(T)": -0.9}, "spread_across_methods_in_powers_of_ten": 3.1, "in_ωB97M-V": {"set_by": "the products' parting", "ΔH_kJ_per_mol": 245, "log10_of_the_prefactor_of_exp(−ΔH/RT)_per_s": 19.3}}}, "species": [{"species": "[LuH3]2", "name": "lutetium trihydride dimer", "formula": "H6Lu2", "spin": "singlet", "starts_relaxed": {"by the learned potential": 56, "by DFT, until clearly higher": 5}, "in_PBE0-D3(BJ)": {"bonds_to_the_centre": [{"ligand": "H", "count": 4, "binds": "bridging", "distances_Å": {"Lu–H": [2.085, 2.087]}, "sum_of_those_bonds'_orders": 0.88, "ligand's_intrinsic_charge_e": -0.29}, {"ligand": "H", "count": 2, "distances_Å": {"Lu–H": 1.951}, "bond_order": 0.74, "relaxed_force_constant_N_per_m": 129, "ligand's_intrinsic_charge_e": -0.37}], "angles_degrees": {"H–Lu–H": [66, 100, 130]}, "distance_between_the_centres_Å": 2.674, "bond_order_between_the_centres": 0.53, "centre's_charge_e": {"intrinsic": 0.94, "Bader": 1.9}, "dipole_moment_D": 0.0, "highest_filled_level_eV": -7.14, "orbital_gap_eV": 5.4, "zero_point_energy_kJ_per_mol": 94.2, "entropy_at_298_K_J_per_mol_K": 311, "strongest_harmonic_infrared_bands_[cm⁻¹,km/mol]": [[344, 469], [762, 280], [1144, 1352], [1235, 1211], [1470, 1183]], "atoms_Å": "Lu 0.000 0.000 0.000; H 0.291 -1.512 -1.408; H -1.305 0.128 1.445; H -0.133 0.636 -1.982; Lu 1.787 -0.178 -1.981; H 1.496 1.334 -0.574; H 3.092 -0.306 -3.427; H 1.920 -0.814 0.001"}}, {"species": "LuH3", "name": "lutetium trihydride", "formula": "H3Lu", "spin": "singlet", "starts_relaxed": {"by the learned potential": 16, "by DFT, until clearly higher": 3}, "in_PBE0-D3(BJ)": {"bonds_to_the_centre": [{"ligand": "H", "count": 3, "distances_Å": {"Lu–H": 1.938}, "bond_order": 0.8, "relaxed_force_constant_N_per_m": 130, "ligand's_intrinsic_charge_e": -0.44}], "angles_degrees": {"H–Lu–H": [117]}, "centre's_charge_e": {"intrinsic": 1.31, "Bader": 1.99}, "dipole_moment_D": 2.46, "highest_filled_level_eV": -7.17, "orbital_gap_eV": 5.11, "zero_point_energy_kJ_per_mol": 35.1, "entropy_at_298_K_J_per_mol_K": 252, "strongest_harmonic_infrared_bands_[cm⁻¹,km/mol]": [[172, 730], [580, 191], [1494, 1293], [1556, 12]], "atoms_Å": "Lu 0.000 0.000 0.000; H 1.189 -1.102 -1.062; H 0.287 1.916 -0.045; H -0.677 -0.760 1.650"}}], "notes_on_the_results": {"remarks": ["The dimer is bridged by 4 H."]}, "run_times": ["search over shapes, conformers and spins, with the learned potential OrbMol-v2, 2 runs (4 to 8 atoms): 19 to 36 s each on 4 vCPUs (AMD EPYC, Intel Xeon).", "PBE0-D3(BJ) relaxations and vibrations, in the DFT code, 2 runs (4 to 8 atoms): 109 to 874 s each on 4 vCPUs (AMD EPYC).", "single points in four functionals, with PBE0's charges and bond orders, in the DFT code, 2 runs (4 to 8 atoms): 39 to 181 s each on 4 vCPUs (AMD EPYC).", "PBE0 single points without and with spin–orbit coupling, in the DFT code, 2 runs (4 to 8 atoms): 10 to 27 s each on 4 vCPUs (AMD EPYC).", "CCSD(T) in a triple-zeta basis, and MP2 in a quadruple-zeta one, in the DFT code (8 atoms): 78 s on 16 vCPUs (AMD EPYC).", "CCSD(T) in a triple-zeta basis, and MP2 in a quadruple-zeta one, in the DFT code (4 atoms): 13 s on 8 vCPUs (AMD EPYC)."]}